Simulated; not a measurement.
{"film": "amorphous In–Ga–Zn oxide (In:Ga:Zn = 5:1:3)", "defect": "one H in an oxygen vacancy", "method": "Plane-wave PAW DFT in VASP 6.6.1, with the potentials In_d, Ga_d_GW, Zn, O and H, at 450 eV, in a periodic amorphous cell of about 72 metal atoms, made self-consistent at the one k-point (¼, ¼, ¼). Each run begins with a rough one in PBEsol, which in a charged cell gives a BRMIX warning, as it starts from neutral atoms. Every run is a single point at a structure that r²SCAN relaxed in our DFT code, in a cell that a learned potential had quenched. A defect's structure is a minimum from a search about one site. It needn't be the lowest there, nor its charge the stable one. The cell has one defect for about 100 O, and a uniform background cancels any charge. Its O are matched to the perfect film's by the least movement, which also names any vacant site, and a distance from the defect is from the nearest of that site and its H. r²SCAN and LAK are meta-GGAs, and HSE06 is a screened hybrid. A shift is a core electron's binding energy, as XPS sees it, less its element's mean in the perfect cell. An initial-state shift has no hole, and is that of the depth of r²SCAN's 1s level, for the metals too. A shift with the hole comes from the cost in total energy of taking an electron from one atom's O 1s, In 3d, Ga 2p or Zn 2p shell and out of the cell, while the valence electrons relax, without spin, and the atoms and the other core electrons are held. That cost less the 1s level's depth is set against its mean over eight O, or two atoms of that metal, drawn at random from the perfect cell, and the difference is added to the initial-state shift. A defect's cell is aligned with the perfect one on the levels of the half of the atoms that lie furthest from the defect. The atoms described are any hydroxyl's O, the nearest metal to any H on metal and, where electrons are trapped, the nearby metal or pair of metals whose spheres gain most s electrons in r²SCAN. Beside an H, those must also match the metals that hold the electrons in our DFT code. If that leaves no O or no metal, the most changed one is added, which is that within 4 Å whose 1s level the defect moves most, up or down. In, Ga and Zn count as bonded to O within 2.65, 2.35 and 2.5 Å, and to H within 2.45, 2.2 and 2.25, and H to O within 1.3.", "film's_making": "The film is modelled by 6 cubic, periodic and stoichiometric cells of 168 atoms, with no surface and no hydrogen of their own. A learned potential cooled each from a melt, at 10 K/ps from 1,900 to 700 K, at no pressure. 2 more of this film's cells were dropped for beginning to crystallise. r²SCAN relaxed the cells to zero pressure, though a cube keeps a shear stress of about 1 GPa, and aged them: it put a vacancy (neutral, and +2) or a proton at each O, or a hydride beside each metal atom, relaxed, undid that and relaxed again, and kept any form that was over 0.04 eV lower with no O–O or metal–metal bond. A wider search can still find lower ones. A sputtered or ALD film isn't made so, and its structure may differ.", "known_errors": "An initial-state shift can have the wrong sign beside a defect: in our first 450 or so defects, r²SCAN's hole added 0.4 to 1.0 eV at a hydroxyl, and took 0.3 to 1.0 eV from a metal with trapped electrons, 0.2 ± 0.1 from a hydride's metal and 0.1 ± 0.2 from an O beside a vacancy. Beside a charged defect that was alone, with no free carriers, the shifts would be roughly 0.2 eV higher for each positive charge and lower for each negative one, which can be 100% of them, and that isn't added. The few drawn atoms leave the zero of the shifts with a hole unsure by about 0.04 eV, or 8% of a shift of 0.5 eV. In five defects' cells, a cutoff of 600 eV or four k-points moved r²SCAN's shifts by at most 0.01 eV, or 2% of their mean size. Between gases, such shifts were within about 5% of those of PySCF with all electrons, though each metal had only two or three gases. No larger cell was tried, and no second code has repeated a film.", "lab_check": "Against hydroxyls' measured O 1s shifts in eight crystalline hydroxides and oxyhydroxides, r²SCAN's were 14% (0.16 eV) off on average, mostly too small, which passes our bar of 25%. LAK's and HSE06's were 12% off. In amorphous InGaZnO₄, ZnGa₂O₄ and ZnAl₂O₄, seven separations of O 1s from a metal's line, less the same in that metal's own oxide, were 92% (0.23 eV) off in r²SCAN, which misses that bar, though the sources themselves scatter by 0.1 to 0.3 eV. The shifts of metal–metal bonds in GaSe and InSe had the right sign and were 33% too small, but are too few for a test. No shift at a vacancy or a hydride was checked.", "series": "XPS shifts: single H atoms in oxygen vacancies in amorphous In–Ga–Zn oxide (In:Ga:Zn = 5:1:3)", "cell": {"name": "cell 5, site 89", "atoms_with_no_defect": "In40 Ga8 Zn24 O96", "side_Å": 12.97, "film's_density_g/cm³": 6.31}, "charge": "−1", "hydrogen_is": "H on metal", "metals_about_the_vacant_site_in_the_perfect_film": "In2Zn2", "atoms_within_4_Å_of_the_defect_or_described_below,_by_their_numbers_in_this_cell,_xyz_in_Å": "the vacant site: 0.01 0.09 0.49; H 167: 0.00 0.00 0.00; Zn 66: -0.08 1.63 -0.30; Zn 58: -1.02 -1.43 -0.24; In 5: -0.53 0.22 2.68; In 23: 1.94 -1.30 0.78; O 154: -1.85 -1.29 1.78; O 92: 0.33 -2.66 0.67; O 116: 0.02 1.63 -2.31; O 163: 1.47 -0.76 2.84; O 80: -0.60 -2.03 -2.12; O 129: 3.14 0.31 0.10; O 148: -1.72 2.68 -0.05; O 147: 1.53 2.76 -0.37; In 18: -0.40 -0.20 -3.27; O 150: 2.49 -1.98 -1.28; O 103: -2.96 -1.66 -0.71; Ga 40: 2.92 2.06 0.66; O 162: -2.42 1.44 2.78; Ga 44: -3.04 2.00 1.10; O 123: -2.38 0.36 -2.83; Zn 52: -2.07 2.30 -2.08; In 22: 0.81 2.78 2.95; Zn 65: 3.20 -0.35 -1.98; O 108: 2.75 1.92 2.47", "about_this_form": ["A wider search in r²SCAN has since found a lower form at this site and charge.", "In r²SCAN this form's highest filled level lies over the conduction edge or within 0.3 eV of it, so in a larger cell the band may take its electrons.", "Its H is bonded as at charge +1, and metals nearby trap the two further electrons. Except in Ga-rich films with no In, such forms nearly always lie over their site's form at +1 in HSE06, even with the Fermi level at the conduction edge."], "atoms": [{"line": "O 1s of atom 108", "is": "the most changed O within 4 Å", "neighbours_(and_how_many_O_each_metal_has)": "Ga at 1.83 Å (4 O), In at 2.07 Å (6 O), In at 2.17 Å (4 O), In at 2.37 Å (6 O)", "from_the_defect_Å": 3.84, "in_the_perfect_film": "Ga at 1.82 Å (4 O), In at 2.07 Å (5 O), In at 2.19 Å (6 O)", "moved_from_there_Å": 0.88, "initial-state_shift_in_r²SCAN_eV": -0.03, "of_which_the_change_from_the_perfect_film_eV": -0.19, "shift_with_the_hole_eV": {"r²SCAN": 0.02, "LAK": 0.0, "HSE06": 0.02}}, {"line": "Zn 2p of atom 66", "is": "the nearest metal to an H on metal", "neighbours": "O at 1.96, 1.97 and 2.01 Å; H at 1.66 Å; nearest metal Zn at 2.75 Å", "from_the_defect_Å": 1.66, "in_the_perfect_film": "O at 1.91, 1.96, 1.96 and 1.98 Å; nearest metal Zn at 2.73 Å", "moved_from_there_Å": 0.16, "initial-state_shift_in_r²SCAN_eV": 1.22, "of_which_the_change_from_the_perfect_film_eV": 0.95, "shift_with_the_hole_eV": {"r²SCAN": 0.69, "LAK": 0.66, "HSE06": 0.72}}, {"line": "In 3d of atom 5", "is": "a metal with a share of the trapped electrons", "neighbours": "O at 2.14, 2.19, 2.24 and 2.25 Å; nearest metal In at 2.91 Å", "from_the_defect_Å": 2.26, "in_the_perfect_film": "O at 2.14, 2.14, 2.15, 2.16 and 2.16 Å; nearest metal In at 3.06 Å", "moved_from_there_Å": 0.31, "s_electrons_gained_in_r²SCAN": 0.11, "initial-state_shift_in_r²SCAN_eV": 0.43, "of_which_the_change_from_the_perfect_film_eV": 0.11, "shift_with_the_hole_eV": {"r²SCAN": -0.17, "LAK": -0.18, "HSE06": -0.19}}, {"line": "In 3d of atom 22", "is": "a metal with a share of the trapped electrons", "neighbours": "O at 2.12, 2.15, 2.17 and 2.21 Å; nearest metal In at 2.91 Å", "from_the_defect_Å": 3.73, "in_the_perfect_film": "O at 2.07, 2.07, 2.10, 2.13 and 2.15 Å; nearest metal In at 3.18 Å", "moved_from_there_Å": 0.98, "s_electrons_gained_in_r²SCAN": 0.08, "initial-state_shift_in_r²SCAN_eV": 0.19, "of_which_the_change_from_the_perfect_film_eV": 0.33, "shift_with_the_hole_eV": {"r²SCAN": -0.35, "LAK": -0.39, "HSE06": -0.35}}], "other_atoms_within_4_Å": {"columns": "the atom (and its neighbours), its distance from the defect in Å, its initial-state shift in r²SCAN, and the change in that from the perfect film, in eV", "rows": ["Zn 58 (4 O and 1 H, was 4 O) 1.77 0.63 0.42", "In 23 (5 O, was 6 O) 2.39 0.45 0.32", "O 154 (In3Zn, was In4) 2.65 0.04 0.01", "O 92 (In3Zn) 2.76 -0.35 0.12", "O 116 (In2Zn2) 2.82 0.04 0.13", "O 163 (In4) 2.89 0.44 0.18", "O 80 (In3Zn) 3.00 -0.03 0.05", "O 129 (InGaZn2) 3.16 0.72 0.10", "O 148 (GaZn3) 3.16 0.70 0.06", "O 147 (InGaZn2) 3.17 0.97 0.14", "In 18 (5 O) 3.30 -0.05 0.15", "O 150 (In2Zn2) 3.43 0.25 0.03", "O 103 (In2Zn2) 3.47 -0.34 -0.17", "Ga 40 (4 O) 3.52 0.40 0.20", "O 162 (In2GaZn, was InGaZn) 3.60 0.32 -0.16", "Ga 44 (4 O) 3.65 -0.04 0.00", "O 123 (In2Zn2) 3.72 -0.36 0.03", "Zn 52 (5 O) 3.73 -0.05 0.02", "Zn 65 (4 O) 3.78 0.34 0.01"]}, "initial-state_shifts_in_r²SCAN_of_the_cell's_95_O": {"mean_change_from_the_perfect_film_of_the_13_within_4_Å_eV": 0.03, "greatest_eV": {"here": 0.97, "at_the_same_sites_in_the_perfect_film": 0.98}, "number_over_+0.8_eV": {"here": 2, "at_the_same_sites_in_the_perfect_film": 2}}, "rough_addition_to_the_shifts_beside_the_defect_if_it_were_alone,_with_no_background_or_free_carriers,_as_a_point_charge_in_the_film's_calculated_static_permittivity_eV": -0.18, "mean_seconds_for_one_hole_on_16_vCPUs,_with_the_last_two_starting_from_r²SCAN's_orbitals": {"the start in PBEsol": 310, "r²SCAN": 502, "LAK": 609, "HSE06": 2781}, "run_times": ["r²SCAN ground state, with core levels and field gradients, in VASP, 2 runs (168 atoms): 768 to 848 s each on 16 vCPUs (AMD EPYC, Intel Xeon).", "single points with a core hole in r²SCAN, then LAK, then HSE06, in VASP, 4 runs (168 atoms): 3,315 to 5,613 s each on 16 vCPUs (AMD EPYC, Intel Xeon).", "LAK ground state, with core levels and field gradients, in VASP (168 atoms): 691 s on 16 vCPUs (Intel Xeon).", "HSE06 ground state, with core levels and field gradients, in VASP (168 atoms): 2,848 s on 16 vCPUs (AMD EPYC)."]}